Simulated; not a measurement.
{"formula": "ZnAl4S7", "space_group": "Pmn2_1", "property": "lattice thermal conductivity", "of": {"temperature_K": 600}, "method": {"name": "the phonons' Boltzmann equation with three-phonon, four-phonon and isotope scattering, and wave-like tunnelling between branches, on forces from r²SCAN+rVV10", "program": "The DFT code, phono3py 4.13 and FourPhonon 1.3, with our own scripts for the force constants", "known_error": "In our test of r²SCAN near 300 K on 44 crystals that are bonded in three dimensions, it lay typically 13% above single crystals' measured values and 50% above polycrystals', and one in ten was off by a factor of 2."}, "notes": ["The crystal is taken as perfectly ordered, and any mixing of its elements on one kind of site, as in a solid solution, would usually lower the conductivity, and greatly if their masses differ widely.", "The conductivity is a mean over directions, for the perfect lattice as it is at 0 K, whether or not that survives to this temperature.", "The force constants were fitted to the forces in 70 randomly displaced supercells, with Born charges found by perturbation theory with r²SCAN.", "The strongest bonds set the cubic forces' share, which says little of a loosely held atom.", "The carriers' medians are weighted by the heat that each mode carries, and that of the free path needn't be the product of the other two. These medians follow whichever modes still carry the heat, so more scattering can raise them.", "Branches are counted from the lowest at each wavevector.", "The phonons' mesh has 243 wavevectors, and a listed mode's share of the heat is that of all its equivalent wavevectors together. The modes nearest Γ also stand for the longer waves that the mesh misses, so their shares, and those of the lowest frequencies, depend on the mesh. The four-phonon rates are sampled at random, so the lifetime and share of a mode that is scattered mostly that way can be far off.", "Tunnelling between branches is in the conductivity, and is left out of the shares of the heat and of the medians.", "An element's sites are numbered in the order in which the structure lists them.", "Wavevectors q are in the reciprocal axes of the conventional cell.", "The remaining notes are on the crystal's structure and ground state.", "The gap in r²SCAN+rVV10 is typically 20 to 30% too narrow, by our tests."], "structure": {"cell": {"a": 14.886, "b": 6.386, "c": 6.079}, "sites": [["Zn", "2a", 0, 0.2528, 0], ["Al", "4b", 0.1247, 0.3486, 0.4617], ["Al", "4b", 0.2431, 0.8255, 0.4611], ["S", "2a", 0, 0.166, 0.3577], ["S", "4b", 0.1219, 0.6708, 0.3404], ["S", "4b", 0.1299, 0.3292, 0.8344], ["S", "4b", 0.2473, 0.1646, 0.3388]], "relaxed_in": "r²SCAN+rVV10", "starting_structure": "a calculated one from the Materials Project"}, "values": {"conductivity_W_per_m_K": 1.6, "conductivity_by_axis_W_per_m_K": {"a": 1.4, "b": 1.5, "c": 2.1}, "isotopically_pure_conductivity_W_per_m_K": 1.7, "conductivity_in_100_nm_grains_W_per_m_K": 1.3, "conductivity_by_axis_within_one_100_nm_grain_W_per_m_K": {"a": 1.1, "b": 1.1, "c": 1.6}, "frequency_below_which_heat_is_carried_in_100_nm_grains_cm-1": {"50%": 49, "90%": 199}, "percent_of_heat_by_the_lowest_three_branches_in_100_nm_grains": 51, "lattice_thermal_diffusivity_mm2_per_s": 1.0, "isochoric_heat_capacity_MJ_per_m3_K": 1.64, "heat_carriers": {"median_free_path_nm": 28, "median_speed_km_per_s": 2.5, "median_lifetime_ps": 8.7, "percent_of_heat_capacity_that_carries_half_the_heat": 0.53}, "frequency_below_which_heat_is_carried_cm-1": {"50%": 39, "90%": 175}, "percent_of_heat_by_frequency_cm-1": {"0 to 50": 64, "50 to 100": 16, "100 to 150": 6, "150 to 200": 7, "200 to 250": 1, "250 to 300": 1, "over 300": 5}, "percent_of_heat_by_branch": {"1": 19, "2": 29, "3": 14, "4": 6, "5": 4, "6": 2, "7 to 72": 26}, "modes_that_carry_the_most_heat": [{"branch": 2, "at": "q = (0, 0, 1/9)", "equivalent_wavevectors": 2, "frequency_cm-1": 18, "speed_km_per_s": 2.9, "lifetime_ps": 63, "percent_of_heat": 4.0}, {"branch": 2, "at": "q = (0, 1/9, 0)", "equivalent_wavevectors": 2, "frequency_cm-1": 15, "speed_km_per_s": 2.5, "lifetime_ps": 80, "percent_of_heat": 3.7}, {"branch": 2, "at": "q = (1/3, 0, 0)", "equivalent_wavevectors": 2, "frequency_cm-1": 24, "speed_km_per_s": 3.1, "lifetime_ps": 36, "percent_of_heat": 3.5}, {"branch": 3, "at": "q = (0, 0, 1/9)", "equivalent_wavevectors": 2, "frequency_cm-1": 37, "speed_km_per_s": 5.7, "lifetime_ps": 14, "percent_of_heat": 3.5}, {"branch": 2, "at": "q = (1/3, 1/9, 0)", "equivalent_wavevectors": 4, "frequency_cm-1": 28, "speed_km_per_s": 2.9, "lifetime_ps": 26, "percent_of_heat": 3.3}, {"branch": 1, "at": "q = (1/3, 1/9, 1/9)", "equivalent_wavevectors": 8, "frequency_cm-1": 31, "speed_km_per_s": 2.6, "lifetime_ps": 15, "percent_of_heat": 2.6}, {"branch": 3, "at": "q = (0, 1/9, 1/9)", "equivalent_wavevectors": 4, "frequency_cm-1": 39, "speed_km_per_s": 4.7, "lifetime_ps": 9.1, "percent_of_heat": 2.6}, {"branch": 2, "at": "q = (1/3, 1/9, 1/9)", "equivalent_wavevectors": 8, "frequency_cm-1": 36, "speed_km_per_s": 3.2, "lifetime_ps": 9.2, "percent_of_heat": 2.5}], "heat_capacity_weighted_anharmonic_linewidth_percent_of_frequency": 3.2, "that_linewidth_without_four_phonon_scattering_percent": 2.1, "cubic_forces_at_classical_thermal_displacements_percent_of_harmonic": 25, "four_phonon_percent_of_heat_carrying_phonons_scattering": 24, "tunnelling_percent_of_conductivity": 20}, "ground_state": {"method": "r²SCAN+rVV10", "program": "dft", "energy_above_hull_meV_per_atom": 102, "magnetic_order": "none"}, "notes_on_the_results": {"notes": ["The conductivity would be 30% higher without four-phonon scattering, and unchanged in the relaxation-time approximation.", "Our own correction for the longest sound waves, which phono3py's mesh samples poorly, gives 14% of the conductivity.", "The grains' walls are taken to scatter every phonon. The conductivity in grains includes 0.32 W/(m K) of tunnelling, which was calculated again with the walls' scattering added to the modes' widths. The values by axis within one grain include tunnelling.", "Tunnelling isn't calculated again for the mean values without four-phonon scattering and with one isotope of each element, but is held at 0.32 W/(m K).", "By the fitted force constants, the lowest optical mode at Γ is 43 cm⁻¹, moving the atoms mostly along b, with 68% of its kinetic energy on S (30% on S3 and 21% on S4) and 31% on Al (18% on Al2 and 13% on Al1); and the lowest mode of the waves that double the cell, at q = (1/2, 0, 0), is 25 cm⁻¹, moving the atoms mostly along b, with 59% of its kinetic energy on S (19% on S3 and 17% on S4), 27% on Al (14% on Al2 and 13% on Al1) and 15% on Zn. Under 40 cm⁻¹ the fit can be off by tens of cm⁻¹, and can hide a weak instability. A mode can be low because its atoms are heavy, so these shares needn't show which atom is held most loosely.", "A separate calculation of its harmonic spectrum, by frozen waves, found no imaginary mode at its own wavevectors."]}, "run_times": {"this_property": ["Drawing of randomly displaced supercells: 3 s on 4 vCPUs (AMD EPYC).", "r²SCAN+rVV10 single point, 74 runs: from 6 s (72 atoms, 3 k-points) to 66 s (120 atoms, 8 k-points) on 16 vCPUs, summing to 23 min.", "r²SCAN DFPT permittivity and Born charges with their ground state (24 atoms, 18 k-points, further k-points of its own for the field's response): 22 s on 16 vCPUs (AMD EPYC).", "phono3py and FourPhonon, phonon Boltzmann transport with three-phonon scattering and randomly sampled four-phonon processes, after a fit of force constants to given forces (24 atoms, 243 three-phonon q-points): 8.2 min on 16 vCPUs (Intel Xeon).", "Together these used 8.3 vCPU-hours."]}}